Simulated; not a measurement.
{"formula": "Li6NBr3", "space_group": "Ibca", "property": "point defect", "of": {"defect": "interstitial Li"}, "method": {"name": "r²SCAN supercell at one k-point, searched from several starting structures in PBEsol, corrected for its size, and set against HSE06's band edges", "program": "VASP 6.6.1, with our DFT code for the band edges and the permittivity, and pydefect 0.10.1 for the correction"}, "notes": ["Charges from +1 to −1 were calculated, in a supercell of 80 atoms whose images lie 11.4 Å apart. There, at one mean-value k-point, away from Γ, VASP relaxed six defect structures with PBEsol, and then, with r²SCAN, the best at each charge that the defect held. A relaxation stops, often at its first step in the second functional, once it is predicted to gain under 4 meV more in the first or 8 meV in the second, and that gain is counted. One that runs out of steps may have up to 50 meV left. The size correction (after Kumagai and Oba) uses a static permittivity of 8.0 to 8.2 by axis.", "Only its likeliest places were calculated, so a lower one may have been missed. Only the nearest neighbours are listed, so longer bonds may be left out. HSE06 often makes so wide a gap too narrow, by a few tenths of an eV or, in the widest, by over 2 eV, so levels may lie further from one edge or both than is given, and one just inside the true gap may be missed. The edges' error also passes into the formation energies of charged states, and of those with a shallow or localised carrier.", "The remaining notes are on the crystal's structure and ground state.", "The gap in r²SCAN is typically 20 to 30% too narrow, by our tests."], "values": {"host_band_gap_eV": 3.49, "stable_charges": [1, 0], "transition_levels": [{"charges": "+1/0", "above_valence_band_eV": 3.4, "below_conduction_band_eV": 0.08, "kind": "shallow donor"}], "formation_energy_with_fermi_level_at_valence_band_top_eV": {"+1": -2.17, "0": 1.23}, "formation_energy_with_fermi_level_in_mid_gap_eV": -0.43, "growth_for_these_energies": {"favours_the_defect": "most", "chemical_potentials_from_elements_at_0_K_eV": {"Li": 0.0}, "in_equilibrium_with": ["the phases into which the crystal would decompose, in its place", "elemental Li"]}, "opposite_growth": {"chemical_potentials_from_elements_at_0_K_eV": {"Li": -0.32}, "in_equilibrium_with": ["the phases into which the crystal would decompose, in its place", "N₂ gas at 1000 K and 1 bar", "solid LiBr from the Materials Project", "solid Li₅NBr₂ from the Materials Project"], "adds_to_formation_energy_eV": 0.32}}, "structure": {"cell": {"a": 11.409, "b": 11.508, "c": 22.569}, "sites": [["Li", "16f", 0.0649, 0.1058, 0.0578], ["Li", "16f", 0.1066, 0.1114, 0.4646], ["Li", "16f", 0.1123, 0.0667, 0.9465], ["Li", "16f", 0.1358, 0.142, 0.2191], ["Li", "16f", 0.1462, 0.1792, 0.8067], ["Li", "16f", 0.1839, 0.1442, 0.6934], ["N", "8a", 0, 0, 0], ["N", "8b", 0.25, 0.25, 0.25], ["Br", "8c", 0.4713, 0, 0.25], ["Br", "8d", 0.25, 0.2306, 0], ["Br", "8e", 0, 0.25, 0.1368], ["Br", "8e", 0, 0.25, 0.3857], ["Br", "16f", 0.231, 0.0102, 0.127]], "relaxed_in": "r²SCAN", "starting_structure": "a calculated one from the Materials Project"}, "ground_state": {"method": "r²SCAN", "program": "our DFT code", "energy_above_hull_meV_per_atom": 8, "magnetic_order": "none"}, "notes_on_the_results": {"notes": ["Aligned by the mean electrostatic potential, HSE06's valence-band top lies 0.59 eV below r²SCAN's, and its conduction-band bottom 0.03 eV above r²SCAN's, whose gap is 2.86 eV with the supercell's settings. Unless it is said below, a deep level stays put while those edges move, so its depth changes by that edge's shift.", "The level (+1/0) is shallow: no deeper state of its electron was found by a search that began in PBEsol, and a hydrogen-like model with a calculated band mass of 0.4 free-electron masses binds it by roughly 0.082 eV.", "At a charge of +1, it has 1 N at 2.06 Å, 3 Li at 2.43 Å and 3 Br at 2.51 to 2.57 Å.", "These energies put the crystal 8 meV per atom above its competing phases of other formulas, which is within the functional's error, so it is taken as level with them, which narrows the chemical potentials' range or fixes them.", "Br₂ and N₂ are taken as no richer than at 1000 K and 1 bar, and all else is at 0 K. With the Fermi level less than 2.17 eV above the valence-band top its energy is below zero, so it would form until it had pushed the Fermi level back."], "on_the_method": {"known_error": "This sort of defect wasn't checked systematically, but donors' levels deeper than 0.1 eV were 0.4 eV from measured ones on average, and anion vacancies' 0.6 eV; formation energies were 0.5 eV off for Schottky and Frenkel pairs, nearly all in halides, and a like calculation of neutral oxygen vacancies was 0.8 eV off."}}, "run_times": {"this_property": ["Our DFT code, r²SCAN single point (80 atoms, 9 k-points): 12 s on 16 vCPUs (AMD EPYC).", "Our DFT code, HSE06 single point (80 atoms, 4 k-points): 5.3 min on 32 vCPUs (AMD EPYC).", "Our DFT code, r²SCAN single point with band energies (80 atoms, 16 k-points, bands at 4 k-points): 20 s on 16 vCPUs (AMD EPYC).", "Our DFT code, r²SCAN DFPT Γ-point phonons, permittivity and Born charges with their ground state (80 atoms, 16 k-points, further k-points of its own for the field's response): 9.6 min on 16 vCPUs (AMD EPYC).", "pydefect, finite-size charge corrections, 6 runs: 2 to 3 s each on 4 vCPUs (AMD EPYC), summing to 14 s.", "Its runs, timed or not, include those on the perfect crystal, and any on an element, but not those behind its hull of competing phases."]}}